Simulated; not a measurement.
{"formula": "Li3MnCr2S6", "space_group": "C2/m", "property": "refractive index and optical absorption", "method": {"name": "r²SCAN by independent particles, moved to HSE06's gap, without excitons, local fields, phonons or spin–orbit coupling", "program": "dft", "known_error": "We have no test on magnets, and in our tests on 54 other crystals with direct gaps over 1.2 eV, it missed the refractive index measured below the gap by 3% on average."}, "notes": ["HSE06 can open a false gap in a magnetic chalcogenide, pnictide or intermetallic compound of V, Cr, Fe, Co or Ni that is really a metal, or make a real gap far too wide: in one of our tests three times the measured one.", "The onsets share the error of HSE06's gap. In our tests on 44 magnetic insulators of 3d metals, HSE06 missed the measured gap, mostly an edge of absorption, by 0.7 eV on average, and was usually too wide.", "Coordinates of k are in the reciprocal axes of the conventional cell.", "The remaining notes are on the crystal's structure and ground state.", "r²SCAN can choose the wrong magnetic order, or give one to a crystal that really has none."], "caution": "Some of these results are doubtful; see the notes after them.", "values": {"refractive_index_at_long_wavelengths": 2.97, "electronic_permittivity": 8.79, "refractive_index_at_589_nm": 2.97, "refractive_index_at_589_nm_by_polarisation": {"nearly perpendicular to the ab plane": 2.59, "along b": 3.02, "at 9° from a": 3.28}, "birefringence_at_long_wavelengths": 0.466, "birefringence_at_589_nm": 0.689, "abbe_number": null, "onset_of_direct_absorption_at_1_per_μm_eV": 0.91, "onset_above_band_gap_eV": 0.13, "onset_of_direct_absorption_at_10_per_μm_eV": 1.76, "direct_absorption_at_589_nm_per_μm": 7.0, "efficiency_of_an_ideal_solar_cell_0.5_μm_thick_by_direct_absorption_percent": 22.9}, "structure": {"cell": {"a": 6.161, "b": 10.478, "c": 6.338, "beta": 109.55}, "sites": [["Li", "2a", 0, 0, 0], ["Li", "4g", 0, 0.3406, 0], ["Mn", "2d", 0, 0.5, 0.5], ["Cr", "4h", 0, 0.1655, 0.5], ["S", "4i", 0.2285, 0, 0.7369], ["S", "8j", 0.2407, 0.3338, 0.7182]], "relaxed_in": "r²SCAN", "starting_structure": "a calculated one from the Alexandria database"}, "ground_state": {"method": "r²SCAN", "program": "dft", "energy_above_hull_meV_per_atom": 24, "magnetic_order": "ferromagnetic", "kind_of_order_is_decided_in_this_method": false}, "notes_on_the_results": {"notes": ["Every transition is moved up by 0.72 eV, which makes the least direct gap 0.91 eV, as in HSE06. The band gap in HSE06 is 0.78 eV, and without phonons nothing is absorbed between the two.", "The transition across r²SCAN's least direct gap, at a point near k = (0.32, 0.75, 0.21), is weak: its Kane energy 2|p|²/m is 0.04 eV, as a mean over polarisations. No transition at that point up to 3.0 eV higher has a mean Kane energy of 1 eV.", "Some polarisation reaches 1 per μm at 0.91 eV, and at 1.02 eV all of them do, a spread of 0.11 eV. The first polarisation lies at 13° from a and the last nearly perpendicular to the ab plane, 82° apart.", "Up to 8 eV, the mean ε₂, smoothed by 0.1 eV, has 5 peaks, of which the lowest in energy and the most prominent are 2.9 at 1.1 eV, 7.2 at 3.4 eV, 7.5 at 4.2 eV and 8.4 at 5.1 eV.", "Light of 589 nm lies above the direct gap, so the index there is the real part of a complex one, which we haven't tested and which can change fast with the wavelength. The mean index rises by 0.0119 from 656 to 486 nm, for an Abbe number of 166.6, which doesn't count, since the crystal absorbs at or near those wavelengths.", "Sunlight (AM1.5G) offers 55.7 mA/cm² above the band gap of 0.78 eV, of which a film 500 nm thick on a mirror, with no reflection at its front, absorbs 50.2 by direct transitions. With only the radiative loss of a perfect absorber with that gap, a film's efficiency would be 22.9%. That is as uncertain as the absorption near the edge.", "The shift exceeds the gap that it corrects, so the strength of the absorption near the edge is uncertain. Where that absorption is strong, the index is uncertain too, even at long wavelengths. In a magnet one shift for all transitions is crude, and those within an ion's own shell, which colour many such crystals, are missing.", "The remaining notes are on the crystal's structure and ground state.", "The magnetic order is undecided, since the lowest states are too close to rank with confidence.", "The gap depends on the order: in r²SCAN and on the same k-points, another state, with opposed spins and no net moment, has a gap that is 0.31 eV wider.", "Calculated moments can open a gap as narrow as this crystal's in one that is really a metal, as r²SCAN's do in TaSe₂, though a real gap may also be wider."]}, "run_times": {"this_property": ["HSE06 single point with band energies, 4 runs (12 atoms, 36 k-points, spin-polarised): from 14 s to 29 s (both of those: bands at 6 k-points) on 16 vCPUs, summing to 83 s.", "PBEsol+U single point, 6 runs (12 atoms, 18 k-points, spin-polarised): 8 to 16 s each on 4 vCPUs (Intel Xeon), summing to 69 s.", "PBEsol+U search for the lowest filling of the orbitals (12 atoms, 18 k-points, spin-polarised, light settings): 14 s on 4 vCPUs (Intel Xeon).", "r²SCAN single point with independent-particle optics (12 atoms, 6×6×6 k-mesh, 104 bands, k·p interpolation between the k-points, spin-polarised): 23 s on 16 vCPUs (AMD EPYC).", "r²SCAN single point with independent-particle optics (12 atoms, 6×6×6 k-mesh, 1 k-point for the optics, 30 empty bands, spin-polarised): 28 s on 16 vCPUs (Intel Xeon).", "Together these used 41 vCPU-minutes."]}}